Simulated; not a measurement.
{"subject": "Segregation of O to the coincidence interface of Rh(111) with Ta-terminated WC-type TaN(0001)", "series": ["Guests at the coincidence interface of Rh(111) with Ta-terminated WC-type TaN(0001), in which the guest changes", "O at the interfaces of Rh (fcc), in which the other material or the faces that meet changes"], "method": "Plane-wave PAW r²SCAN, at a cutoff of 540 eV, with no spin–orbit coupling, zero-point energy or entropy. The periodic cell has 187 sites and one guest for every 1.00 nm² of the interface, 10.7 Å from its images. Its size is fixed, and its second interface, whose atoms are held, is 13.3 Å away across the Rh. The learned potential PET-MAD proposed forms at the interface from 72 starts. r²SCAN relaxed 7 of those forms, mostly the likeliest to be lowest. The perfect crystal, in a cell of 108 sites, was searched likewise. The starts had the guest both on sites and in holes, and an atom that it replaces goes to the perfect crystal. A guest beside a vacancy wasn't tried, and a large one may lie lower there. Nor was it tried on the sites of the TaN or inside that, where it may lie lower. Relaxations ran to 0.015 eV/Å, looser than the program's default, on 4 k-points with a Gaussian smearing of 0.25 eV. Each energy is a single point on 25 k-points, at a smearing of 0.15 eV, with a search for lower electronic states, extrapolated to no smearing. In those the program solves a few k-points and interpolates to the rest, which isn't its default, and the search's trials take a coarser mesh. The other cells' meshes are about as dense. The other methods are such single points on r²SCAN's lowest structures, scaled to their own volume of Rh: PBEsol (510 eV, lengths × 0.9943) and RPBE (510 eV, lengths × 1.0142). Neighbours are an element's atoms up to 1.25 times as far as its nearest. A segregation energy is a form's energy less that of the guest's lowest form in the perfect crystal, so a negative one means that the interface binds it. Whether the guest would dissolve or precipitate isn't tested.", "known_errors": "In our tests on 6 cases at interfaces, twice the area moved the lowest segregation energy by 0.04 eV on average (8% of the mean size, and at most 0.11 eV), and the change in the work of separation by 0.07 eV on average (8% of the mean size, and at most 0.18 eV). Harder searches on other potentials found a form over 0.05 eV lower, in the bulk or at the interface, in none of 20 random cases, and on the faces in 4 of 20. None of those tests had a compound wire or SiO2. ", "lab_check": "Too few measurements could be compared to pass or fail our segregation energies at interfaces. Against the only one, a loosely measured enthalpy at Al's interface with Al₂O₃, r²SCAN bound the guest too weakly, by 57% of the measured size.", "clean_interface": {"method": "r²SCAN", "surface_cells_of_wire_and_partner": [16, 13], "angle_between_their_shortest_lattice_vectors_deg": 13.9, "wire_strain_percent": 0, "partner_principal_strains_percent": [1.5, 1.5], "wire_thickness_A": 13.3, "partner_thickness_A": 10.9, "wire_atoms_in_a_full_layer": 16, "wire_atoms_added_at_the_interface": 0, "wires_outer_layers": [{"atoms": 16, "spacing_from_the_partners_first_layer_A": 2.23}], "pairs_across_the_interface": {"Rh-N": {"shortest_A": 3.6}, "Rh-Ta": {"shortest_A": 2.46, "within_3.74_A": {"pairs_per_nm2": 54.0, "mean_A": 2.97}}}, "work_of_separation_J_m2": 5.8, "work_of_parting_one_layer_within_the_wire_J_m2": 3.48, "found_by": "learned potentials' searches over translations and the number of the wire's atoms, with the lowest forms relaxed in r²SCAN. The orientation and termination were chosen, and the interface was kept sharp."}, "in_the_perfect_crystal": [{"form": "interstitial", "r²SCAN": {"nearest_site_of_the_clean_cell_A": 1.64, "guest_to_neighbours_A": {"Rh": [1.91, 1.91, 1.91, 1.91]}, "guest_Voronoi_volume_A3": 10.2, "largest_move_of_the_host_A": 0.26, "guest_Bader_charge_e": -0.87, "guest_Hirshfeld_moment_muB": 0.0}, "PBEsol": {"guest_Hirshfeld_moment_muB": 0.0}, "RPBE": {"guest_Hirshfeld_moment_muB": 0.0}}, {"form": "in place of Rh", "r²SCAN": {"site_without_the_guest": {"neighbours": "12 Rh at a mean 2.69 Å", "Voronoi_volume_A3": 13.7}, "guest_off_that_site_A": 1.05, "guest_to_neighbours_A": {"Rh": [1.97, 1.97, 1.97]}, "guest_Voronoi_volume_A3": 12.9, "largest_move_of_the_host_A": 0.07, "guest_Bader_charge_e": -0.8, "guest_Hirshfeld_moment_muB": 0.0, "above_the_lowest_eV": 0.29}}], "at_the_interface": [{"form": "interstitial, 0.6 Å from the plane, towards the TaN", "such_places_per_nm2": 1.0, "r²SCAN": {"nearest_site_of_the_clean_cell_A": 1.83, "guest_to_neighbours_A": {"Ta": [1.99, 1.99, 1.99], "Rh": [2.56, 2.56, 2.56], "N": [2.64, 2.64, 2.64]}, "guest_Voronoi_volume_A3": 10.9, "largest_move_of_the_host_A": 0.18, "guest_Bader_charge_e": -1.24, "guest_Hirshfeld_moment_muB": 0.0, "segregation_energy_eV": -3.69}, "PBEsol": {"guest_Hirshfeld_moment_muB": 0.0}, "RPBE": {"guest_Hirshfeld_moment_muB": 0.0}}, {"form": "interstitial, 0.7 Å from the plane, towards the TaN", "such_places_per_nm2": 3.0, "r²SCAN": {"nearest_site_of_the_clean_cell_A": 1.73, "guest_to_neighbours_A": {"Ta": [1.95, 1.99, 2.0], "Rh": [2.13], "N": [2.6, 2.63, 2.67]}, "guest_Voronoi_volume_A3": 10.5, "largest_move_of_the_host_A": 0.27, "guest_Bader_charge_e": -1.24, "guest_Hirshfeld_moment_muB": 0.0, "segregation_energy_eV": -3.24}}, {"form": "interstitial, 0.7 Å from the plane, towards the TaN", "such_places_per_nm2": 3.0, "r²SCAN": {"nearest_site_of_the_clean_cell_A": 1.67, "guest_to_neighbours_A": {"Ta": [1.97, 1.97, 1.99], "Rh": [2.2, 2.62], "N": [2.61, 2.63, 2.63]}, "guest_Voronoi_volume_A3": 10.4, "largest_move_of_the_host_A": 0.31, "guest_Bader_charge_e": -1.23, "guest_Hirshfeld_moment_muB": 0.0, "segregation_energy_eV": -3.16}}, {"form": "interstitial, 0.7 Å from the plane, towards the TaN", "such_places_per_nm2": 3.0, "r²SCAN": {"nearest_site_of_the_clean_cell_A": 1.73, "guest_to_neighbours_A": {"Ta": [1.95, 1.96, 1.98], "Rh": [2.06], "N": [2.58, 2.62, 2.64]}, "guest_Voronoi_volume_A3": 10.3, "largest_move_of_the_host_A": 0.26, "guest_Bader_charge_e": -1.24, "guest_Hirshfeld_moment_muB": 0.0, "segregation_energy_eV": -3.13}}, {"form": "interstitial, 0.7 Å from the plane, towards the TaN", "such_places_per_nm2": 3.0, "r²SCAN": {"nearest_site_of_the_clean_cell_A": 1.62, "guest_to_neighbours_A": {"Ta": [1.94, 1.96, 1.99], "Rh": [2.1], "N": [2.55, 2.59, 2.68]}, "guest_Voronoi_volume_A3": 9.9, "largest_move_of_the_host_A": 0.36, "guest_Bader_charge_e": -1.23, "guest_Hirshfeld_moment_muB": 0.0, "segregation_energy_eV": -2.62}}, {"form": "interstitial, 0.2 Å from the plane, towards the TaN", "such_places_per_nm2": 3.0, "r²SCAN": {"nearest_site_of_the_clean_cell_A": 1.85, "guest_to_neighbours_A": {"Ta": [1.99, 2.01, 2.03], "Rh": [2.07, 2.17], "N": [2.47]}, "guest_Voronoi_volume_A3": 9.8, "largest_move_of_the_host_A": 0.23, "guest_Bader_charge_e": -1.21, "guest_Hirshfeld_moment_muB": 0.0, "segregation_energy_eV": -2.54}}], "lowest_form": {"segregation_energy_eV": {"r²SCAN": -3.69, "PBEsol": -3.65, "RPBE": -3.54}, "agreement": "The methods agree on the sign. In r²SCAN, PBEsol and RPBE the interface binds the guest. They span 0.15 eV, or 4% of the largest."}, "cohesion": {"method": "The cell is parted between its two materials by 13 Å of vacuum, with a dipole correction, and relaxed. The change in the work of separation is the guest's energy on the faces less that in its lowest form at the interface (Rice and Wang's measure), so a positive one strengthens it and a negative one embrittles it. This is ideal brittle parting, with no plasticity, and it matters only as far as the guest gathers there. r²SCAN relaxed 4 of the potential's forms on the faces. The two materials stay joined at the cell's second interface.", "lab_check": "This sort missed its lab check, of the sign of a guest's effect on adhesion. With the guest in the lowest form that counted on either face, r²SCAN (in some cases r²SCAN+rVV10) had the right sign in 12 of 13 cases where it lowers a measured adhesion, and in 6 of 11 where it raises one (3 of 11 before we found values on oxides' faces unsound, and stopped counting them). With the guest kept on the wire's face those were 9 of 13 and 9 of 11. Most of the measurements are loose, and a bare face can be far more reactive than a real one.", "doubts": ["Some of these results are doubtful; see the notes after them."], "with_the_guest_on_the_face_of_the_wire": {"form": "added, 1.3 Å beyond the outermost plane of the face of Rh", "r²SCAN": {"guest_to_neighbours_A": {"Rh": [1.98, 1.98, 1.98]}, "largest_move_of_the_host_A": 0.1, "guest_Bader_charge_e": -0.79, "guest_Hirshfeld_moment_muB": 0.0, "change_in_work_function_eV": 0.14, "segregation_energy_eV": -3.23}, "PBEsol": {"guest_Hirshfeld_moment_muB": 0.0}, "RPBE": {"guest_Hirshfeld_moment_muB": 0.0}, "change_in_work_of_separation_eV_per_guest": {"r²SCAN": 0.46, "PBEsol": 0.09, "RPBE": 0.29}, "at_this_coverage": {"r²SCAN": {"J_m2": 0.07, "percent_of_the_clean_work": 1.3}}, "agreement": "The methods agree on the sign. In r²SCAN, PBEsol and RPBE it raises the work of this parting, which isn't the easiest. They span 0.37 eV, or 80% of the largest."}, "with_the_guest_on_the_face_of_the_other_material": {"form": "added, 1.2 Å beyond the outermost plane of the face of TaN", "r²SCAN": {"guest_to_neighbours_A": {"Ta": [2.06, 2.06, 2.06], "N": [2.63]}, "largest_move_of_the_host_A": 0.03, "guest_Bader_charge_e": -1.25, "guest_Hirshfeld_moment_muB": 0.01, "change_in_work_function_eV": -0.03, "segregation_energy_eV": -6.76}, "PBEsol": {"guest_Hirshfeld_moment_muB": 0.0}, "RPBE": {"guest_Hirshfeld_moment_muB": 0.0}, "change_in_work_of_separation_eV_per_guest": {"r²SCAN": -3.07, "PBEsol": -3.23, "RPBE": -3.06}, "at_this_coverage": {"r²SCAN": {"J_m2": -0.49, "percent_of_the_clean_work": -8.5}}, "agreement": "The methods agree on the sign. In r²SCAN, PBEsol and RPBE it lowers the work of separation of the interface. They span 0.17 eV, or 5% of the largest."}, "notes_on_the_results": {"doubts": ["In r²SCAN, on the faces, the cell without the guest is magnetic, which may be an artefact.", "The clean Rh parts more easily within itself, so this isn't where the joint would break, and its own atoms may also gain by staying on the other face."]}}, "structure": {"about": "The lowest form at the interface, relaxed in r²SCAN, in Å, from the guest outwards. The interface is normal to z.", "cell": [[10.749, 0.0, 0.0], [-5.375, 9.309, 0.0], [-5.375, 3.103, 24.189]], "atoms": "O 0.00 0.00 0.00; Ta -1.88 0.47 0.44; Ta 0.54 -1.87 0.44; Ta 1.35 1.40 0.44; Rh -0.07 -1.57 -2.01; Rh -1.33 0.85 -2.01; Rh 1.40 0.73 -2.01; N -1.27 -1.23 1.96; N 1.70 -0.49 1.96; N -0.43 1.72 1.96; Ta -0.87 3.32 0.50; Ta 3.31 -0.91 0.50; Ta -2.44 -2.42 0.50; Rh -2.70 -1.42 -1.75; Rh 2.58 -1.63 -1.75; Rh 0.12 3.05 -1.75; Ta 1.23 1.19 3.35; Ta -1.65 0.47 3.35; Ta 0.42 -1.67 3.35; N -3.34 0.95 1.98; N 0.85 -3.37 1.98; N 2.49 2.42 1.98; Rh 1.18 -3.85 -1.65; Rh -3.92 0.90 -1.65; Rh 2.74 2.95 -1.65; Rh 1.34 -0.82 -4.11; Rh 0.04 1.57 -4.11; Rh -1.38 -0.75 -4.11; Rh -1.45 -3.90 -1.68; Rh 4.11 0.69 -1.68; Rh -2.65 3.21 -1.68; Ta -3.78 2.60 0.53; Ta -0.37 -4.57 0.53; Ta 4.14 1.97 0.53; Ta -4.64 -0.27 0.49; Ta 2.56 -3.88 0.49; Ta 2.09 4.16 0.49; Ta -0.83 3.34 3.38; Ta -2.48 -2.39 3.38; Ta 3.31 -0.95 3.38; N -4.14 -1.92 1.96; N 0.41 4.54 1.96; N 3.73 -2.63 1.96; N -2.05 -4.07 1.99; N -2.50 3.81 1.99; N 4.55 0.26 1.99; N -0.42 1.66 4.80; N 1.65 -0.47 4.80; N -1.23 -1.19 4.80; Rh -0.04 -3.12 -4.04; Rh -2.69 1.60 -4.04; Rh 2.72 1.53 -4.04; Ta 2.49 -3.82 3.38; Ta -4.55 -0.24 3.38; Ta 2.07 4.06 3.38; Ta -3.72 2.62 3.39; Rh 4.01 -0.81 -4.00; Rh -2.71 -3.07 -4.00; Rh -1.30 3.88 -4.00; Rh 2.69 -3.14 -4.01; Rh -4.06 -0.76 -4.01; Rh 1.37 3.90 -4.01; Rh 5.35 -1.57 -1.73; Rh 4.06 -3.90 -1.73; N -3.30 0.94 4.81; N 2.47 2.39 4.81; N 0.84 -3.33 4.81; Ta 5.37 -3.10 0.48; Rh 0.00 0.00 -6.27; Rh -5.37 3.10 -1.61; Ta 1.23 1.20 6.25; Ta -1.65 0.47 6.25; Ta 0.42 -1.67 6.25; N -5.37 3.10 2.02; N 0.41 4.54 4.81; N -4.13 -1.91 4.81; N 3.72 -2.62 4.81; N -2.48 3.82 4.82; Rh -1.34 -2.33 -6.23; Rh 2.69 0.00 -6.23; Rh -1.35 2.33 -6.23; Rh -2.71 0.01 -6.23; Rh 1.34 -2.35 -6.23; Rh 1.37 2.34 -6.23; Rh -5.37 1.55 -3.96; Rh -4.03 3.88 -3.96; Ta 5.37 -3.10 3.37; Ta -0.83 3.34 6.25; Ta 3.31 -0.95 6.25; Ta -2.47 -2.39 6.25; Rh 5.37 -3.10 -4.02; Ta -6.62 1.91 3.39; Ta -3.72 2.62 6.24; Ta 2.06 4.06 6.25; Ta 2.48 -3.81 6.25; Ta -4.55 -0.25 6.25; Rh 4.02 -2.33 -6.19; Rh -4.04 2.33 -6.18; Rh 0.00 -4.67 -6.18; Rh 4.04 2.34 -6.18; N -5.37 3.10 4.82; N -6.20 0.24 4.82; N -0.44 1.66 7.68; N -1.22 -1.21 7.68; N 1.66 -0.45 7.68; Rh 6.72 -3.84 -1.73; Rh 5.36 0.02 -6.19; Rh 2.68 -4.67 -6.19; Ta -5.78 4.77 3.39; N -3.33 0.94 7.65; N 2.48 2.41 7.65; N 0.85 -3.35 7.65; Rh -1.36 0.77 -8.41; Rh 1.35 0.79 -8.41; Rh 0.01 -1.56 -8.42; Rh -6.72 3.88 -3.96; Ta 5.37 -3.10 6.25; N -2.50 3.81 7.64; N -4.13 -1.92 7.67; N 0.40 4.53 7.67; N 3.72 -2.61 7.67; Rh 2.70 -1.53 -8.39; Rh -0.02 3.10 -8.39; Rh -2.68 -1.57 -8.39; Ta -6.62 1.91 6.24; Ta 1.22 1.28 9.14; Ta -1.72 0.42 9.14; Ta 0.50 -1.70 9.14; Rh -4.04 0.78 -8.40; Rh 1.35 -3.89 -8.40; Rh 2.70 3.11 -8.39; Rh -2.71 3.10 -8.40; Rh 4.04 0.80 -8.40; Rh -1.32 -3.90 -8.40; Rh 6.72 -2.32 -6.19; Rh 5.38 -4.66 -6.19; Ta -0.90 3.31 9.13; Ta -2.42 -2.44 9.13; Ta 3.32 -0.88 9.13; Ta -5.78 4.78 6.24; N -5.38 3.10 7.63; N -6.20 0.26 7.64; Rh 4.02 -3.88 -8.35; Rh 5.38 -1.54 -8.35; Ta -3.77 2.59 9.11; Ta -4.59 -0.24 9.13; N -7.44 5.25 4.82; Rh -5.37 3.10 -8.43; Rh -0.03 1.54 -10.60; Rh -1.31 -0.80 -10.60; Rh 1.35 -0.74 -10.60; Ta -2.87 5.45 9.13; Ta 5.38 -3.10 9.11; Rh -2.69 1.51 -10.60; Rh 2.65 1.58 -10.60; Rh 0.04 -3.09 -10.60; Rh 8.08 -4.65 -6.19; Rh 2.71 -3.05 -10.56; Rh 4.04 -0.72 -10.55; Rh 6.73 -3.89 -8.35; Ta -6.63 1.97 9.11; Rh -1.24 0.86 11.51; Rh 1.37 0.64 11.51; Rh -0.13 -1.51 11.51; Ta -5.73 4.75 9.11; Rh 0.14 3.11 11.37; Rh 2.63 -1.67 11.37; Rh -2.76 -1.44 11.37; N -7.43 5.24 7.64; Rh -3.90 0.90 11.30; Rh 1.34 -5.42 -10.61; Rh 5.39 1.55 -10.61; Rh -2.62 3.23 11.32; Rh 5.38 -3.10 -10.48; Rh 3.98 -5.45 -10.55; Rh 6.75 -0.82 -10.56; Rh -1.30 5.44 11.31; Rh -5.39 -1.60 11.31; Rh -5.38 3.10 11.25; Rh -6.64 0.66 11.32; Ta -8.66 4.10 9.13; Rh -4.20 5.49 11.30; Rh 6.66 -5.44 -10.56; Rh 8.11 -3.14 -10.55; Rh -8.03 2.92 11.30; Rh -6.86 5.42 11.32; Rh 9.40 -5.44 -10.61; Rh -9.44 5.47 11.31"}, "run_times": ["relaxations with the learned potential PET-MAD, which propose the guest's sites, 3 runs (108 to 187 atoms): 64 to 648 s each on 16 vCPUs (AMD EPYC).", "r²SCAN relaxation, 4 runs (108 to 109 atoms): 141 to 276 s each on 8 vCPUs (AMD EPYC).", "r²SCAN single point, with a search for lower electronic states, in the DFT code, 2 runs (108 to 109 atoms): 40 to 45 s each on one H100.", "r²SCAN single point, with a search for lower electronic states, in the DFT code, 6 runs (108 to 188 atoms): 40 to 167 s each on one H200.", "PBEsol stresses of the perfect crystal, for its lattice, in the DFT code (1 atoms): 6 s on 16 vCPUs (AMD EPYC).", "PBEsol single point, with a search for lower electronic states, in the DFT code, 8 runs (108 to 188 atoms): 24 to 85 s each on one H200.", "RPBE stresses of the perfect crystal, for its lattice, in the DFT code (1 atoms): 5 s on 16 vCPUs (AMD EPYC).", "RPBE single point, with a search for lower electronic states, in the DFT code, 7 runs (109 to 188 atoms): 27 to 186 s each on one H200.", "RPBE single point, with a search for lower electronic states, in the DFT code (108 atoms): 22 s on one H100.", "r²SCAN relaxation, 7 runs (187 to 188 atoms): 25 to 89 s each on one H200.", "r²SCAN relaxation, 8 runs (187 to 188 atoms): 452 to 1,299 s each on 16 vCPUs (AMD EPYC, Intel Xeon).", "r²SCAN single point, with a search for lower electronic states, in the DFT code, 6 runs (188 atoms): 2,651 to 3,556 s each on 16 vCPUs (AMD EPYC)."]}